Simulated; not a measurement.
{"conductor": "Mo (bcc)", "boundary": "Σ73 (1 1 12)[1-10] symmetric tilt boundary", "disorientation_deg": 13.4, "series": ["The resistance of grain boundaries in Mo (bcc): symmetric tilt about [1-10]", "The resistance of the Σ73 (1 1 12)[1-10] symmetric tilt boundary in cubic conductors"], "method": "Landauer transmission at zero bias between two semi-infinite perfect crystals, from plane-wave PAW DFT in our DFT code, in r²SCAN, PBEsol and LAK (the meta-GGA of Lebeda, Aschebrock and Kümmel), all on one structure. The junction's potential comes from a slab of 422 atoms, with about 15 Å or more of each crystal, k-points that span 38 Å or more, a Gaussian smearing of 0.1 eV and no search for lower electronic states. Each crystal's potential comes from a bulk run of its own. The plane waves fade out smoothly around 450 eV in r²SCAN, 300 eV in PBEsol and 570 eV in LAK. The conductance per area, G, is averaged over the electrons' energies at 300 K, with the atoms at rest, and is summed over 328 inequivalent k-points in r²SCAN, which the program refined. With G₁ and G₂ the perfect crystals' ballistic conductances, the specific resistance is 1/G − (1/G₁ + 1/G₂)/2, a formula that takes the arriving electrons' directions to be randomised. 1 fΩ m² is 10⁻¹⁵ Ω m². In r²SCAN, PBEsol and LAK we left out the program's second self-consistent run, at 300 K and on refined k-points.", "structure_found_by": "The clean boundary is flat, ordered and at 0 K. 1,787 trials on interatomic potentials, ranked by the learned potential PET-MAD, proposed its forms. r²SCAN relaxed the best in a periodic bicrystal, whose boundaries are about 13 Å apart, and this is the lowest that ended soundly, or the simplest that ties with it. It was then set between two perfect crystals at r²SCAN's lattice, which were held at the offset of that bicrystal's grains, and r²SCAN relaxed the 25 Å between them again, in a slab with about 7 Å or more of each.", "tests": "On 15 ordered grain boundaries in 11 conductors, 25 Å of each crystal in the slab changed the resistance by at most 0.5%. Relaxing a region about 10 Å thicker around each of those boundaries changed its resistance by at most 2%. As a second code, SIESTA with TBtrans repeated 200 of our smaller ordered boundaries in PBEsol, on the same structures and by the same formula. Of those, 95 had a guest, and 183 were drawn at random. It gave no result on 2 more. Our DFT code's whole resistance differed from SIESTA's by a median 1.3%, and by at most 20%.", "lab_check": "This method missed its lab check. As a share of what measured polycrystals show for each boundary crossed, which is itself uncertain by up to twofold, the median resistance of clean coincidence boundaries was about 90% in Al, 20% in Cu and 20% in Ni. Against less certain measurements it was about 50% in Au and 80% in Mo. Aluminium's coherent twin resisted 9 times as much as in its one measurement, in each of two programs. Earlier studies by this method missed too, as real boundaries in bulk metals resisted more than the calculated ones.", "doubts": ["Some of these results are doubtful; see the notes after them."], "results": {"r²SCAN": {"specific_resistance_fOhm_m2": 0.508, "conductance_per_fOhm_m2": 0.7593, "perfect_crystal's_ballistic_conductance_per_fOhm_m2": 1.24, "percent_of_channels_reflected": 38.6, "program's_estimate_of_the_k_sum's_error_in_the_conductance_percent": 0.8}, "PBEsol": {"specific_resistance_fOhm_m2": 0.491, "conductance_per_fOhm_m2": 0.7839, "perfect_crystal's_ballistic_conductance_per_fOhm_m2": 1.27, "percent_of_channels_reflected": 38.5, "program's_estimate_of_the_k_sum's_error_in_the_conductance_percent": 0.8}, "LAK": {"specific_resistance_fOhm_m2": 0.529, "conductance_per_fOhm_m2": 0.7317, "perfect_crystal's_ballistic_conductance_per_fOhm_m2": 1.19, "percent_of_channels_reflected": 38.7, "program's_estimate_of_the_k_sum's_error_in_the_conductance_percent": 0.8}}, "range_across_methods_as_percent_of_their_mean": 7.5, "resistivity_that_one_such_boundary_across_a_line_every_10_nm_would_add_uOhm_cm": {"r²SCAN": 5.08, "PBEsol": 4.91, "LAK": 5.29}, "copper_calculated_likewise": {"boundary": "Σ5 (210)[001] symmetric tilt boundary", "specific_resistance_fOhm_m2": {"r²SCAN": 0.142, "PBEsol": 0.14, "LAK": 0.146}, "this_boundary's_over_that": {"r²SCAN": 3.6, "PBEsol": 3.5, "LAK": 3.6}}, "the_boundary": {"about": "In r²SCAN, for the clean boundary in the periodic bicrystal. A bond joins atoms within 3.8 Å. An atom is disturbed if its neighbours lie, as a root mean square, over a tenth of the shortest bond from their places in either grain. The grains are distorted even in their middles, so the bicrystal's two boundaries interact. ", "lattice_constants_A": [3.151, 3.151, 3.151], "energy_J_m2": 1.631, "excess_volume_A3_per_A2": 0.15, "repeat's_area_A2": 120.0, "the_boundary's_plane_is": "a mirror", "disturbed_atoms_per_nm2": 25.0, "net_bonds_missing_per_nm2": 5.8, "shortest_distances_A": {"bicrystal": {"Mo–Mo": 2.4}, "bulk": {"Mo–Mo": 2.73}}}, "its_electrons": {"method": "r²SCAN", "percent_reflected_at_0.15_eV_below_the_Fermi_level_at_it_and_0.15_eV_above": [38, 39, 39], "least_and_most_Bader_charge_e": {"between_the_crystals": {"Mo": [-0.08, 0.13]}, "in_the_lower_crystal": {"Mo": 0.0}}}, "structure": {"repeat_in_the_plane_A": [[8.9117, 0.0, 0.0], [-2.2279, 13.4601, 0.0]], "lower_crystal": {"fills_the_heights_below_A": 0.204, "vectors_A": [[-4.4559, 0.0, 0.0], [-2.2279, -13.4601, 0.0], [2.2279, 2.2126, 0.2608]], "atoms_A": [["Mo", 5.57, 6.73, 6.332]]}, "atoms_between_A": [["Mo", -1.114, 9.681, 0.327], ["Mo", 3.342, 9.682, 0.327], ["Mo", 1.114, 11.903, 0.587], ["Mo", 5.57, 11.902, 0.586], ["Mo", 5.569, 0.658, 0.857], ["Mo", 1.115, 0.658, 0.857], ["Mo", 7.798, 2.866, 1.119], ["Mo", 3.342, 2.865, 1.121], ["Mo", 1.115, 5.068, 1.385], ["Mo", 5.57, 5.067, 1.384], ["Mo", 3.342, 7.275, 1.629], ["Mo", -1.113, 7.275, 1.629], ["Mo", 5.57, 9.495, 1.872], ["Mo", 1.115, 9.494, 1.873], ["Mo", -1.112, 11.719, 2.135], ["Mo", 3.342, 11.719, 2.135], ["Mo", 3.343, 0.477, 2.417], ["Mo", 7.799, 0.477, 2.413], ["Mo", 5.57, 2.681, 2.704], ["Mo", 1.116, 2.681, 2.704], ["Mo", 7.799, 4.88, 2.963], ["Mo", 3.343, 4.879, 2.968], ["Mo", 1.115, 7.084, 3.2], ["Mo", 5.57, 7.084, 3.201], ["Mo", 3.342, 9.307, 3.432], ["Mo", -1.112, 9.307, 3.432], ["Mo", 5.571, 11.538, 3.682], ["Mo", 1.115, 11.539, 3.69], ["Mo", 1.119, 0.297, 3.986], ["Mo", 5.568, 0.298, 3.985], ["Mo", 3.343, 2.497, 4.285], ["Mo", 7.8, 2.5, 4.276], ["Mo", 5.57, 4.689, 4.544], ["Mo", 1.117, 4.69, 4.547], ["Mo", -1.112, 6.892, 4.762], ["Mo", 3.342, 6.893, 4.762], ["Mo", 1.115, 9.119, 4.979], ["Mo", 5.571, 9.118, 4.971], ["Mo", 3.341, 11.356, 5.223], ["Mo", -1.111, 11.356, 5.222], ["Mo", 7.799, 0.121, 5.529], ["Mo", 3.344, 0.119, 5.553], ["Mo", 1.118, 2.32, 5.877], ["Mo", 5.57, 2.32, 5.878], ["Mo", 3.345, 4.498, 6.146], ["Mo", 7.799, 4.505, 6.131], ["Mo", 5.569, 6.7, 6.334], ["Mo", 1.118, 6.699, 6.339], ["Mo", 3.341, 8.93, 6.524], ["Mo", -1.109, 8.93, 6.523], ["Mo", 5.572, 11.176, 6.741], ["Mo", 1.116, 11.174, 6.761], ["Mo", 3.337, 13.405, 7.102], ["Mo", -1.105, 13.404, 7.102], ["Mo", 7.801, 2.144, 7.445], ["Mo", 3.343, 2.14, 7.485], ["Mo", 5.568, 4.309, 7.736], ["Mo", 1.12, 4.312, 7.739], ["Mo", 7.804, 6.51, 7.903], ["Mo", 3.34, 6.502, 7.908], ["Mo", 5.571, 8.736, 8.048], ["Mo", 1.118, 8.752, 8.067], ["Mo", 3.339, 10.991, 8.253], ["Mo", -1.105, 10.99, 8.253], ["Mo", 5.573, 13.236, 8.585], ["Mo", 1.117, 13.24, 8.686], ["Mo", 5.567, 1.979, 9.084], ["Mo", 1.122, 1.98, 9.084], ["Mo", 7.801, 4.145, 9.342], ["Mo", 3.345, 4.087, 9.396], ["Mo", 5.565, 6.313, 9.486], ["Mo", 1.124, 6.316, 9.492], ["Mo", 3.344, 8.543, 9.587], ["Mo", -1.11, 8.543, 9.587], ["Mo", 5.573, 10.796, 9.721], ["Mo", 1.117, 10.853, 9.789], ["Mo", 3.322, 13.085, 10.166], ["Mo", -1.088, 13.085, 10.165], ["Mo", 7.801, 1.855, 10.621], ["Mo", 3.345, 1.634, 10.976], ["Mo", 5.559, 3.96, 11.005], ["Mo", 1.131, 3.962, 11.005], ["Mo", 7.802, 6.179, 11.072], ["Mo", 3.345, 6.169, 11.075], ["Mo", 5.571, 8.377, 11.114], ["Mo", 1.118, 8.389, 11.121], ["Mo", 3.361, 10.621, 11.209], ["Mo", -1.127, 10.621, 11.21], ["Mo", 5.573, 12.876, 11.467], ["Mo", 2.417, 12.898, 12.664], ["Mo", -0.185, 12.899, 12.664], ["Mo", 5.567, 6.105, 12.664], ["Mo", 5.747, 1.665, 12.664], ["Mo", 3.343, 3.821, 12.664], ["Mo", 1.123, 6.113, 12.664], ["Mo", 7.803, 3.884, 12.664], ["Mo", 3.348, 8.327, 12.664], ["Mo", -1.114, 8.33, 12.664], ["Mo", 5.572, 10.487, 12.664], ["Mo", 0.942, 1.665, 12.664], ["Mo", 1.117, 10.529, 12.664], ["Mo", 5.573, 12.876, 13.862], ["Mo", -1.127, 10.621, 14.119], ["Mo", 3.361, 10.621, 14.12], ["Mo", 1.118, 8.389, 14.208], ["Mo", 5.571, 8.377, 14.215], ["Mo", 3.345, 6.169, 14.254], ["Mo", 7.802, 6.179, 14.257], ["Mo", 1.131, 3.962, 14.324], ["Mo", 5.559, 3.96, 14.324], ["Mo", 3.345, 1.634, 14.353], ["Mo", 7.801, 1.855, 14.708], ["Mo", -1.088, 13.085, 15.164], ["Mo", 3.322, 13.085, 15.163], ["Mo", 1.117, 10.853, 15.539], ["Mo", 5.573, 10.796, 15.608], ["Mo", -1.11, 8.543, 15.742], ["Mo", 3.344, 8.543, 15.742], ["Mo", 1.124, 6.316, 15.837], ["Mo", 5.565, 6.313, 15.843], ["Mo", 3.345, 4.087, 15.932], ["Mo", 7.801, 4.145, 15.987], ["Mo", 1.122, 1.98, 16.244], ["Mo", 5.567, 1.979, 16.245], ["Mo", 1.117, 13.24, 16.643], ["Mo", 5.573, 13.236, 16.744], ["Mo", -1.105, 10.99, 17.075], ["Mo", 3.339, 10.991, 17.075], ["Mo", 1.118, 8.752, 17.262], ["Mo", 5.571, 8.736, 17.281], ["Mo", 3.34, 6.502, 17.421], ["Mo", 7.804, 6.51, 17.426], ["Mo", 1.12, 4.312, 17.59], ["Mo", 5.568, 4.309, 17.593], ["Mo", 3.343, 2.14, 17.844], ["Mo", 7.801, 2.144, 17.883], ["Mo", -1.105, 13.404, 18.227], ["Mo", 3.337, 13.405, 18.227], ["Mo", 1.116, 11.174, 18.568], ["Mo", 5.572, 11.176, 18.588], ["Mo", -1.109, 8.93, 18.806], ["Mo", 3.341, 8.93, 18.805], ["Mo", 1.118, 6.699, 18.99], ["Mo", 5.569, 6.7, 18.995], ["Mo", 7.799, 4.505, 19.198], ["Mo", 3.345, 4.498, 19.182], ["Mo", 5.57, 2.32, 19.451], ["Mo", 1.118, 2.32, 19.452], ["Mo", 3.344, 0.119, 19.776], ["Mo", 7.799, 0.121, 19.8], ["Mo", -1.111, 11.356, 20.107], ["Mo", 3.341, 11.356, 20.106], ["Mo", 5.571, 9.118, 20.358], ["Mo", 1.115, 9.119, 20.35], ["Mo", 3.342, 6.893, 20.566], ["Mo", -1.112, 6.892, 20.567], ["Mo", 1.117, 4.69, 20.782], ["Mo", 5.57, 4.689, 20.785], ["Mo", 7.8, 2.5, 21.053], ["Mo", 3.343, 2.497, 21.044], ["Mo", 5.568, 0.298, 21.343], ["Mo", 1.119, 0.297, 21.343], ["Mo", 1.115, 11.539, 21.639], ["Mo", 5.571, 11.538, 21.647], ["Mo", -1.112, 9.307, 21.897], ["Mo", 3.342, 9.307, 21.897], ["Mo", 5.57, 7.084, 22.128], ["Mo", 1.115, 7.084, 22.129], ["Mo", 3.343, 4.879, 22.361], ["Mo", 7.799, 4.88, 22.366], ["Mo", 1.116, 2.681, 22.625], ["Mo", 5.57, 2.681, 22.625], ["Mo", 7.799, 0.477, 22.916], ["Mo", 3.343, 0.477, 22.912], ["Mo", 3.342, 11.719, 23.193], ["Mo", -1.112, 11.719, 23.194], ["Mo", 1.115, 9.494, 23.455], ["Mo", 5.57, 9.495, 23.457], ["Mo", -1.113, 7.275, 23.699], ["Mo", 3.342, 7.275, 23.7], ["Mo", 5.57, 5.067, 23.945], ["Mo", 1.115, 5.068, 23.944], ["Mo", 3.342, 2.865, 24.208], ["Mo", 7.798, 2.866, 24.21], ["Mo", 1.115, 0.658, 24.472], ["Mo", 5.569, 0.658, 24.472], ["Mo", 5.57, 11.902, 24.743], ["Mo", 1.114, 11.903, 24.741], ["Mo", 3.342, 9.682, 25.002], ["Mo", -1.114, 9.681, 25.002]], "upper_crystal": {"fills_the_heights_above_A": 25.125, "vectors_A": [[4.4559, 0.0, 0.0], [2.2279, 13.4601, 0.0], [-2.2279, -2.2126, 0.2608]], "atoms_A": [["Mo", 1.114, 6.73, 18.997]]}}, "notes_on_the_results": {"doubts": ["The bicrystal in which it was searched was distorted even in its grains' middles, so thicker grains may have another form."]}, "run_times": ["r²SCAN relaxation between two leads, in our DFT code (298 atoms): 47 s on one H200.", "r²SCAN transmission in our DFT code, in which at least one calculation stopped for want of memory: 686 s on 32 vCPUs (AMD EPYC).", "r²SCAN transmission in our DFT code (422 atoms): 889 s on one H100.", "PBEsol transmission in our DFT code (422 atoms): 824 s on one H100.", "LAK transmission in our DFT code, in which at least one calculation stopped for want of memory: 221 s on 32 vCPUs (Intel Xeon).", "LAK transmission in our DFT code (422 atoms): 1,225 s on one H100."]}